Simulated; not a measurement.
{"formula": "La3Mg4Si4", "space_group": "Immm", "property": "optical response and colour of a metal", "method": {"name": "r²SCAN", "program": "dft", "known_error": "In our tests on 21 metals, its reflectance near 633 nm missed the measured one by 4 percentage points in the median, but by 19 to 28 in copper, TiN and AuAl₂, and in an earlier test by 38 in VN."}, "notes": ["The spectrum is that of independent particles, without local fields or spin–orbit coupling. The free electrons' damping isn't calculated, but taken as 0.1 eV. The transitions between bands are smeared by 0.1 eV, and their lifetimes, which would smooth peaks and dips, are left out.", "A reflectance is a flat surface's at normal incidence, and the colour is that of its mirror reflection in daylight. They and ε are means over polarisations. The film is free-standing and has that mean ε, and the sunlight is AM1.5G. The sphere is far smaller than the wavelength, and a value for a range is a mean over photon energy. The dip is the lowest clear local minimum from 390 to 750 nm, and its place is only rough.", "r²SCAN misplaces the f levels of La, so the transitions from or to them are unreliable.", "The lowest plasmon is taken as the first energy at which ε₁ rises through zero with an ε₂ under 2, or under 5 if that zero is sharp. The strongest peak of energy loss can lie far higher. Over 8 eV ε₁ often grazes zero, so the plasmon can be many eV wide, and another zero could have counted. Its energy hasn't been tested against measurement."], "structure": {"cell": {"a": 4.377, "b": 4.457, "c": 26.579}, "sites": [["La", "2a", 0, 0, 0], ["La", "4j", 0.5, 0, 0.3586], ["Mg", "4i", 0, 0, 0.2502], ["Mg", "4j", 0.5, 0, 0.0929], ["Si", "4i", 0, 0, 0.4557], ["Si", "4j", 0.5, 0, 0.1895]], "relaxed_in": "r²SCAN", "starting_structure": "a calculated one from the Open Quantum Materials Database"}, "values": {"unscreened_plasma_energy_of_free_electrons_eV": 2.41, "least_unscreened_plasma_energy_over_polarisations_eV": 2.33, "polarisation_of_plasmon_and_onset": "none, as they are those of the mean ε", "lowest_plasmon_eV": 13.18, "interband_onset_eV": null, "reflectance_percent": {"450 nm": 49, "550 nm": 46, "633 nm": 43, "650 nm": 43}, "permittivity_at_633_nm": {"ε1": 8.4, "ε2": 14}, "dip_in_reflectance": {"wavelength_nm": 620, "reflectance_percent": 42}, "interband_ε2": {"0.5 eV": 23, "0.75 eV": 23, "1 eV": 20, "1.25 eV": 17, "1.5 eV": 19, "2 eV": 14, "3 eV": 19, "5 eV": 7.7}, "colour_CIELAB": {"L*": 73, "a*": -2, "b*": -4, "C*": 5}, "sunlight_absorbed_by_an_opaque_piece_percent": 52, "daylight_through_a_10_nm_film_percent": 26, "width_of_hyperbolic_range_eV": 0.0, "absorption_of_a_small_sphere_in_water_um2_per_um3": {"400 to 700 nm": 11, "700 to 1350 nm": 5.4}, "mean_interband_ε2_from_800_to_2500_nm": 21}, "ground_state": {"method": "r²SCAN", "program": "dft", "energy_above_hull_meV_per_atom": 41, "magnetic_order": "none"}, "notes_on_the_results": {"notes": ["The free electrons' plasma energy is 2.41 eV (2.4 along a, 2.3 along b and 2.5 along c). The mean ε₁ first rises through zero at 0.39 eV, but with an ε₂ of 29 that is too damped to count as a plasmon. The lowest zero that is sharp, or has little loss, is the plasmon at 13.18 eV.", "Up to 8 eV, the mean ε₂ of the transitions between bands has local peaks of 26 at 0.6 eV and 20 at 2.9 eV. It is already over 1 at 0.3 eV, the lowest energy that is looked at, so no onset is given. A clear window, in which it stays under 1 just above the plasmon, is looked for only where the plasmon lies under 5 eV.", "At 633 nm, depending on the polarisation, it reflects 41% along a, 41% along b and 46% along c, a contrast of 5 points.", "The absorption of a small sphere of it in water has no strong, clear peak between 0.5 and 5 eV, but rises to 70 μm² per μm³ by 5 eV. The sphere's plasmon needs ε₁ near −3.5 and a small ε₂.", "From 2.79 eV to 3.45 eV, ε₁ is negative for one polarisation and positive for another, and that is the widest of several such stretches. But to count as hyperbolic it has to be larger in size than ε₂ in both, and no such range is 0.05 eV wide. Within that stretch it comes nearest at 2.99 eV, where ε is 3.5 + 18i along a, 2.9 + 20i along b and −3.8 + 19i along c."]}, "run_times": {"this_property": ["r²SCAN single point with independent-particle optics (11 atoms, 240 k-points, 155 bands, k·p interpolation between the k-points): 2.2 min on 4 vCPUs (AMD EPYC)."]}}